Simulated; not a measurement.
{"fragment": "O", "formula": "O", "covered_by": "CO*, 8 in the cell, or 7.9 a nm²", "face": "Ru(0001)", "about": "Part of a network of reactions for the thermal atomic layer deposition of Ru on itself. The slab was cut from the crystal at rev-vdW-DF2's lattice (a = 2.711, c = 4.276 Å), and is 6.4 Å thick, with its lowest 50% of atoms held. In rev-vdW-DF2's tests of this slab with Cl, CO and an adatom, a finer k-mesh than the energies' moved an energy of adsorption by up to 0.01 eV (0.5%), a wider cell (where the site was the same) by 0.01 eV (0.6%), and more held layers by 0.07 eV (3.3%), where the percentages are of those energies' mean size.", "method": "Plane-wave PAW DFT in our DFT code. rev-vdW-DF2 made the structures and vibrations, from starts that learned potentials proposed, and r²SCAN+rVV10, optB88-vdW and RPBE are single points on those structures. optB88-vdW is close kin to rev-vdW-DF2, so their agreement shows little. RPBE has no dispersion, so it binds large fragments too weakly, to the slab and to each other. A star marks what is adsorbed. Energies are electronic, with no zero-point energy unless they say so. PET-MAD ran with D3 dispersion. The slab is Ru64, with its lowest 32 atoms held, in a cell of 1.02 nm² by 22.5 Å, with a dipole correction. Its k-mesh is 2×2 shifted for structures and 3×3 shifted for energies, which are extrapolated from a Gaussian smearing of 0.2 eV. Each energy had a search for lower electronic states. rev-vdW-DF2's also tested for a magnet, and the other methods have spin only where it found one. In a bond or a structure the slab's atoms are marked (s) and the layer's (l), and z is from the slab's highest atom under the layer alone. Atoms count as bonded within 1.22 times the sum of their covalent radii plus 0.1 Å, and hollows of different stacking aren't told apart. Wavenumbers are with the slab held still, so by the reduced mass the stretch of a bond to one of its atoms is too low, by up to about half where that atom is much the lighter. The layer is held still too, so the stretch of a heavy atom's bond to one of its light atoms can be several times too low. The layer's copies are spectators, and whatever the equation names is added to them. Every structure has that same count, which stay whole on the slab but are arranged anew, and its energy is taken against the layer alone, as its own search arranged it, which needn't be the lowest way. What is added can squeeze the spectators into the rest of a small cell, which can cost more than on a wide face at this coverage. Only a metal atom that is added, bare or in a complex, may bond to spectators, and not if one of its ligands is their like. Any other bond to one counts as another species, and so as another step. Whether such a layer would form, or last at a process's temperature, isn't tested here.", "the_layer_alone_in_rev-vdW-DF2": {"copies_by_their_bonds": {"C to 1 Ru": 8}}, "known_errors": ["Against 9 binding energies of H, O and small molecules on Ru, Rh and Ir, derived from measurements, the mean absolute error was 0.33 eV (29% of the mean size) in rev-vdW-DF2, 0.49 (43%) in r²SCAN+rVV10, 0.33 (29%) in optB88-vdW and 0.29 (25%) in RPBE. In rev-vdW-DF2, all of them were too strong. RPBE's error is mostly that of NH₃ and two alkanes, which it binds too weakly or not at all. In rev-vdW-DF2, 7 differences between them of over 0.2 eV (0.61 on average) were 25% off, and 100% had the right sign. So rev-vdW-DF2 missed our pass mark (0.2 eV and 25%, with differences under 50% off and 85% right in sign). Trends between faces are barely tested. No measured case had a halogen, a precursor or a large ligand, or was on Mo or a compound.", "That check is of clean faces. Among spectators only two values were checked, water's binding among O on Ru and CO's barrier to burning among O on Rh (with 0.44 of a layer, against the measured 0.5), and the mean absolute error was 0.18 eV (20% of the mean size) in rev-vdW-DF2, 0.33 (37%) in r²SCAN+rVV10, 0.18 (21%) in optB88-vdW and 0.27 (30%) in RPBE. These are too few for a pass.", "A lower arrangement may exist. A fragment that is no step's reactant has seldom had such a start.", "Of 161 random states and tops on covered faces, a search twice as long from another seed found one lower by over 0.1 eV for 29 (18%), by 1.12 eV at most, and only a higher one for 25. It found one for 1 of the 2 that had none.", "In 14 random cases with no spin in the narrower cells, VASP's r²SCAN+rVV10 gave the saddles' heights over their two ends within 0.008 eV of this program's on average (1.0% of their mean size), and 0.04 eV at worst."], "search": "The learned potential PET-MAD relaxed 56 starts, and then 48 changes to the lowest. Another learned potential relaxed the lowest again. DFT relaxed 5 of the proposed structures.", "reaction": "H2O(g) → O* + H2(g)", "its_energy_eV": {"covered": {"rev-vdW-DF2": -0.35, "r²SCAN+rVV10": -0.3, "optB88-vdW": -0.24, "RPBE": 0.68, "range": "1.03 eV, 262% of their mean size (0.11 eV without RPBE)", "signs": "differ, but only by RPBE's"}, "clean": {"rev-vdW-DF2": -0.63, "r²SCAN+rVV10": -0.72, "optB88-vdW": -0.68, "RPBE": -0.18}}, "rise_from_the_clean_face_eV": {"rev-vdW-DF2": 0.28, "r²SCAN+rVV10": 0.43, "optB88-vdW": 0.45, "RPBE": 0.86, "range": "0.58 eV, 115% of their mean size (0.17 eV without RPBE)", "signs": "agree"}, "in_rev-vdW-DF2": {"bonded": "O to 3 Ru", "bonded_on_the_clean_face": "O to 3 Ru", "bonds_to_the_slab_Å": {"O1–Ru(s)": [1.99, 2.0, 2.01]}, "bader_charge_e": -0.84, "work_function_eV": {"the_layer_alone": 6.34, "with_it": 6.6}, "wavenumbers_cm-1": "392 395 467", "to_the_nearest_spectators_Å": ["O1–C(l) 3.00", "O1–C(l) 3.17", "O1–C(l) 3.18"], "structure_Å": "O1 0.00 0.00 1.09; Ru(s) 1.39 -0.84 -0.06; Ru(s) -0.03 1.63 -0.07; Ru(s) -1.42 -0.82 -0.06; C(l) 2.51 1.45 1.86; C(l) 0.18 -3.08 1.85; C(l) -2.57 1.70 1.85"}, "run_times": ["a search for a fragment's layers with the learned potential PET-MAD (104 atoms): 2,716 s on 16 vCPUs (AMD EPYC).", "anneals by molecular dynamics, and relaxations with a learned potential, and not DFT (80 atoms): 136 s on one shared H100.", "relaxations with a learned potential, and not DFT, 2 runs (80 to 81 atoms): 2 s each on one shared H100.", "rev-vdW-DF2 relaxation of a slab in our DFT code, 9 runs (80 to 81 atoms): 60 to 194 s each on 16 vCPUs (AMD EPYC, Intel Xeon).", "rev-vdW-DF2 single point on a slab in our DFT code, with a search for lower electronic states, 3 runs (80 to 81 atoms): 24 to 507 s each on 16 vCPUs (AMD EPYC, Intel Xeon).", "a search for a fragment's poses with the learned potential PET-MAD (65 atoms): 27 s on 16 vCPUs (AMD EPYC).", "a search for a fragment's poses among spectators with the learned potential PET-MAD (81 atoms): 167 s on 16 vCPUs (AMD EPYC).", "r²SCAN+rVV10 single point on a slab in our DFT code, with a search for lower electronic states, 2 runs (80 to 81 atoms): 116 to 133 s each on 16 vCPUs (AMD EPYC).", "optB88-vdW single point on a slab in our DFT code, with a search for lower electronic states, 2 runs (80 to 81 atoms): 41 to 68 s each on 16 vCPUs (AMD EPYC).", "RPBE single point on a slab in our DFT code, with a search for lower electronic states, 2 runs (80 to 81 atoms): 36 to 58 s each on 16 vCPUs (AMD EPYC, Intel Xeon).", "rev-vdW-DF2 force constants of an adsorbate by finite differences in our DFT code (81 atoms): 87 s on 16 vCPUs (AMD EPYC)."]}